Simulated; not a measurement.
{"step": "a step that breaks Cl243–H244 and forms As98–H244 and Al134–Cl243, which the search gave in place of As• + HCl → As–Cl + H", "site": "a dangling bond on As, backed by two Ga", "place": "0.7 Å into the GaAs from interface 1, the upper As-terminated (001) face of GaAs under Al₂O₃", "stack": "Al₂O₃ on As-terminated GaAs(001)", "model": "The clean cell has 242 atoms and is 11.3 × 11.3 Å in the plane. It repeats 19 Å of GaAs and 12 Å of amorphous Al₂O₃, with no vacuum. The cell is a periodic stack of 19 Å of GaAs(001), at its own r²SCAN lattice in the plane, and 12 Å of amorphous Al₂O₃, of about 3.1 g/cm³. The channel's two faces have 12 As–Al and 4 As–H bonds, and 4 As–As between their own atoms. The film has just enough oxygen to close every shell. The learned potentials NEP89 and PET-MAD melted the film and cooled it over about 110 ps, with restraints that kept the faces' chosen bonds, the layers and a small dipole, and kept it from crystallising. It was chosen from several such quenches for a clean gap and a weak field in the channel, in r²SCAN. r²SCAN made and undid 24 defects in it, to let it settle, and relaxed its atoms and its period. A real interface has many local structures, and this is only one model. Its faces' As was allowed to bond to the film's metal but not to O, which sets a large dipole. Eight As atoms there are threefold. In HSE06 the film's bands, and probably its defects' levels with them, lie 1.0 eV lower against the channel than on a cation-terminated (001) face, and the barrier for electrons is 0.4 eV in place of 1.4. Measured barriers are nearer the latter.", "method": "Plane-wave PAW DFT in our DFT code, with waves that fade out about a cutoff of 510 eV and end at 561, the one k-point (¼, ¼, ¼) and 0.01 eV of Gaussian smearing. A model of springs sketched routes for this step, with its possible partners and the sides from which they meet. PET-MAD and another learned potential followed those, and proposed 3 routes. The meta-GGA r²SCAN took a single point at each one's top, and relaxed the ends of each, with all atoms free in a fixed lattice. It ran a climbing-image nudged elastic band of five inner images on 1 of them. The screened hybrid HSE06 then relaxed that route's ends and band again. The values in the double range-separated hybrid HISS and the long-range corrected hybrid LC-ωPBE are single points on HSE06's structures. The values in r²SCAN+rVV10 and the GGA RPBE are single points on r²SCAN's structures. The periodic images of each stage's fitted dipole are removed by this study's own model of layered dielectrics. Every functional's start, top and end were solved with a search for lower electronic states. This is one step at one site of one model, and another mechanism can be lower. The energies have no vibrations, tunnelling or temperature.", "known_errors": "Against 10 measured activation energies of H₂'s reaction with dangling bonds and of the H's loss, with zero-point terms, HSE06 was 0.35 eV off on average (16% of their size). That missed our marks, but beat predicting no change between like cases. The others' mean misses were: HISS 0.36 eV (17%), r²SCAN 0.39 eV (18%). At the Si and Ge of a channel, its barriers counted from H₂ in the gas were on average 0.33 eV too low (21%), and its energies to free an H atom 0.48 eV too high (18%). Some of the measured barriers count from H₂ dissolved in the oxide, which could move that first error by 0.1 eV (6%) either way. Those are all in Si, SiGe, SiC or SiO₂, and no other material's, passivant's or step's energy was checked. In 162 cases drawn at random, a wider search from another seed found a top over 0.1 eV lower in r²SCAN for 11, by up to 1.05 eV (65% of its barrier). In 124 cases, VASP's r²SCAN barrier on the same structures differed by 0.01 eV on average (0.9%). A site alone was relaxed once from the clean stack's structure, with no search for lower forms. ", "notes": ["The path was begun for the named step, so a more direct one between these ends can be much lower.", "In HSE06 and r²SCAN the step between the relaxed ends differs from its name, as As101–Cl243 is parted at both ends.", "In HSE06 and r²SCAN the H that is given off ends bonded to As98, and not as a free atom.", "In HSE06, HISS and LC-ωPBE the start has spin or a change of bonds elsewhere in the stack. Its energy then depends on this thin cell, so no barrier or reaction energy uses it.", "In HSE06, HISS, LC-ωPBE, r²SCAN, r²SCAN+rVV10 and RPBE the end has spin or a change of bonds elsewhere in the stack. Its energy then depends on this thin cell, so no barrier or reaction energy uses it."], "conventions": "The reaction energy is the end's less the start's. Each is this route's own local minimum, with the reactants or the products side by side, and their lowest form can lie well under it. Atoms keep their numbers in the clean stack, but for added ones and the site's own H, which follow those, and z runs across the layers. Each near atom is given in one periodic image, so a bond may cross the cell's edge. An IAO charge is an atom's charge in our DFT code's intrinsic atomic orbitals.", "bonds_in_HSE06": {"broken": ["Cl243–H244"], "formed": ["As98–H244", "Al134–Cl243"]}, "barrier_eV": {"r²SCAN": 0.18, "r²SCAN+rVV10": 0.18, "RPBE": 0.2}, "eV over the neutral dangling bond alone and HCl in the gas": {"start": {"r²SCAN": 0.57, "r²SCAN+rVV10": 0.27, "RPBE": 1.37}, "top": {"HSE06": 0.98, "HISS": 0.89, "LC-ωPBE": 0.8, "r²SCAN": 0.75, "r²SCAN+rVV10": 0.45, "RPBE": 1.57}}, "paths": {"HSE06": {"distance_along_it_angstrom": [0.0, 0.53, 1.2, 2.02, 2.7, 3.49, 4.22], "uncorrected_energy_eV": [0.0, 0.09, 0.19, 0.12, -0.15, -0.98, -1.26], "lengths_angstrom": {"As98–H244": [3.2, 2.71, 2.13, 1.9, 1.67, 1.5, 1.5], "As101–Cl243": [3.0, 2.98, 2.91, 3.02, 3.08, 3.07, 3.15], "Al134–Cl243": [2.95, 2.91, 2.83, 2.55, 2.44, 2.32, 2.31], "Cl243–H244": [1.34, 1.33, 1.34, 1.38, 1.6, 2.32, 2.82]}}, "r²SCAN": {"distance_along_it_angstrom": [0.0, 0.77, 1.07, 1.84, 2.64, 3.39, 4.17], "uncorrected_energy_eV": [0.0, 0.15, 0.18, 0.11, -0.19, -0.94, -1.26], "lengths_angstrom": {"As98–H244": [3.21, 2.48, 2.21, 1.88, 1.64, 1.5, 1.5], "As101–Cl243": [3.01, 2.96, 2.92, 3.01, 3.08, 3.06, 3.14], "Al134–Cl243": [2.94, 2.89, 2.86, 2.59, 2.43, 2.34, 2.32], "Cl243–H244": [1.37, 1.34, 1.35, 1.42, 1.64, 2.28, 2.82]}}}, "hydrogen's_vibrations_in_r²SCAN": {"moving_atoms_with_all_others_held": ["H244"], "harmonic_modes_per_cm": {"start": [477, 574, 1762], "top": ["15i", 376, 1922], "end": [490, 701, 2250]}, "zero_point_energy_to_add_eV": {"barrier": {"H": -0.032, "D": -0.023}, "reverse_barrier": {"H": -0.071, "D": -0.05}, "reaction_energy": {"H": 0.039, "D": 0.028}}}, "rates": {"about": "Estimates as (kT/h) exp(−barrier/kT), with any zero-point term above, and with no entropy or tunnelling. They are for atoms that already lie as at that end, so the supply of a reactant isn't in them. A barrier under 0.15 eV has none, nor has a path with no top between its ends, or an end that is held or that lies over a dip. The isotope ratio is from the harmonic partition functions of the modes above. An error of 0.1 eV is a factor of 18 at 125 °C, and of 6 at 400 °C.", "forward at 125 °C": {"log10_per_second": {"RPBE": 10.8}, "rate_over_that_with_D_for_every_moving_H": 1.5}, "forward at 400 °C": {"log10_per_second": {"RPBE": 11.9}, "rate_over_that_with_D_for_every_moving_H": 1.4}}, "electrons_in_HSE06": {"gap of GaAs, eV": 1.25, "start": {"iao_charges": {"Cl243": -0.08, "H244": 0.2, "As101": -0.1}, "hirshfeld_spins": {"As97": 0.53, "As100": 0.16}}, "top": {"iao_charges": {"Cl243": -0.08, "H244": 0.19, "As101": -0.12}, "hirshfeld_spins": {"As97": 0.52, "As100": 0.16}, "localised orbitals over the valence edge of GaAs": [{"eV": 0.5, "spin": "up", "filling": 1.0, "largest_shares": {"As97": 0.35, "As100": 0.22, "As102": 0.07}}]}, "end": {"iao_charges": {"Cl243": -0.36, "H244": 0.0, "As101": -0.08}, "hirshfeld_spins": {"As97": 0.52, "As100": 0.17}}}, "ends_in_HSE06": {"start": [{"atom": "Cl243", "bonds_angstrom": {"H244": 1.341}}, {"atom": "H244", "bonds_angstrom": {"Cl243": 1.341}}, {"atom": "As101", "bonds_angstrom": {"As104": 2.481, "Ga93": 2.532, "Ga94": 2.573}, "bond_angles_degrees": [100.4, 101.7, 104.2]}], "end": [{"atom": "Cl243", "bonds_angstrom": {"Al134": 2.309}}, {"atom": "H244", "bonds_angstrom": {"As98": 1.499}}, {"atom": "As101", "bonds_angstrom": {"As104": 2.504, "Ga93": 2.505, "Ga94": 2.537}, "bond_angles_degrees": [98.3, 101.7, 104.4]}]}, "near_atoms_in_HSE06_angstrom": {"start": {"H244": [0.58, -0.84, -0.43], "Cl243": [1.0, -0.29, 0.73], "As98": [-0.97, 1.85, 0.35], "Ga90": [-1.86, -0.09, -1.02], "As82": [-0.18, -1.49, -2.42], "Ga95": [0.93, 2.65, -1.06], "Ga93": [1.35, -3.14, -1.15], "Al134": [0.03, -0.9, 3.45], "O112": [1.06, 0.57, 3.38], "As85": [2.52, 1.19, -2.35], "O183": [-1.69, -0.69, 3.16], "As100": [-0.63, -3.88, 0.03], "As101": [3.21, -2.29, 0.34], "O188": [0.92, -2.41, 2.98], "Ga77": [1.16, -0.14, -3.93], "Ga94": [4.11, -0.3, -1.03], "As99": [-2.68, 3.55, -0.17], "O139": [-1.58, 2.0, 3.74], "Al128": [0.17, 2.01, 4.07], "Al234": [2.83, 0.39, 3.76], "O164": [0.7, 3.56, 3.37], "Al144": [2.84, -2.59, 3.2], "H105": [-3.18, 3.86, 1.22], "O237": [3.81, -1.09, 3.46], "Al210": [-2.87, 3.22, 3.71], "O186": [4.0, -3.9, 3.07], "As104": [5.05, -3.92, 0.02], "Al140": [5.6, -4.16, 2.35]}, "top, those over 0.1 Å from the start": {"H244": [0.0, 0.0, 0.0], "Cl243": [0.96, -0.5, 0.78], "Ga90": [-1.89, -0.16, -1.1]}, "end, those over 0.1 Å from the start": {"H244": [-0.88, 1.79, 1.44], "Cl243": [0.47, -0.64, 0.97], "As98": [-0.96, 1.79, -0.06], "Ga90": [-1.89, -0.35, -1.12], "Ga95": [1.12, 2.73, -1.11], "Ga93": [1.29, -3.06, -1.13], "Al134": [0.06, -0.84, 3.23], "O112": [1.09, 0.66, 3.41], "As101": [3.13, -2.22, 0.36], "O188": [0.95, -2.48, 3.08], "Al144": [2.81, -2.58, 3.31], "H105": [-2.99, 3.67, 1.26]}}, "other_routes_in_r²SCAN": ["Its start relaxed to the end's bonds, or most of the way.", "Its start relaxed to the end's bonds, or most of the way."], "run_times": ["r²SCAN relaxation in our DFT code (242 atoms): 146 s on 16 vCPUs (AMD EPYC).", "r²SCAN single point with a search for lower states in our DFT code, 6 runs (241 to 243 atoms): 100 to 247 s each on 32 vCPUs (AMD EPYC).", "sketches of the reaction's routes from a model of springs: 4 s on 2 vCPUs (AMD EPYC).", "searches for saddles and their ends with a learned potential, and not DFT (243 atoms): 37 s on one shared H100.", "r²SCAN single point in our DFT code, 3 runs (243 atoms): 136 to 290 s each on 16 vCPUs (AMD EPYC, AMD EPYC 9755, Intel Xeon 6975P-C).", "r²SCAN relaxation of a reaction's end in our DFT code, 10 runs (241 to 243 atoms): 178 to 2,544 s each on 16 vCPUs (AMD EPYC, Intel Xeon).", "search of the reaction's routes with the learned potential PET-MAD (243 atoms): 759 s on 16 vCPUs (Intel Xeon).", "r²SCAN elastic band in our DFT code (243 atoms): 1,891 s on 32 vCPUs (Intel Xeon).", "HSE06 relaxation in our DFT code (242 atoms): 32 s on one H200.", "HSE06 single point with a search for lower states in our DFT code (242 atoms): 48 s on one H200.", "HSE06 relaxation of a reaction's end in our DFT code, 2 runs (243 atoms): 456 to 1,317 s each on 32 vCPUs (AMD EPYC, Intel Xeon).", "HSE06 elastic band in our DFT code (243 atoms): 255 s on one H100.", "HSE06 single point with a search for lower states in our DFT code, 5 runs (241 to 243 atoms): 47 to 61 s each on one H100.", "HSE06 relaxation of a reaction's end in our DFT code (241 atoms): 31 s on one H200.", "HSE06 relaxation of a reaction's end in our DFT code (242 atoms): 21 s on one H100.", "HISS single point with a search for lower states in our DFT code, 2 runs (243 atoms): 1,081 to 1,085 s each on 32 vCPUs (AMD EPYC).", "HISS single point with a search for lower states in our DFT code (242 atoms): 74 s on one H200.", "HISS single point with a search for lower states in our DFT code, 3 runs (241 to 243 atoms): 64 s each on one H100.", "RPBE single point with a search for lower states in our DFT code, 6 runs (241 to 243 atoms): 89 to 540 s each on 32 vCPUs (AMD EPYC, Intel Xeon).", "r²SCAN+rVV10 single point with a search for lower states in our DFT code, 6 runs (241 to 243 atoms): 114 to 261 s each on 32 vCPUs (AMD EPYC).", "LC-ωPBE single point with a search for lower states in our DFT code, 2 runs (242 to 243 atoms): 98 to 106 s each on one H100.", "LC-ωPBE single point with a search for lower states in our DFT code, 2 runs (241 to 242 atoms): 105 to 109 s each on one H200.", "LC-ωPBE single point with a search for lower states in our DFT code, 2 runs (243 atoms): 3,049 to 4,869 s each on 32 vCPUs (AMD EPYC, Intel Xeon).", "r²SCAN displacements of hydrogen in our DFT code, 3 runs (243 atoms): 544 to 695 s each on 16 vCPUs (AMD EPYC)."]}